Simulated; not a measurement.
{"title": "Dissociative adsorption, on bare anatase TiO₂(101): Sn(NMe₂)₄ dissociates at its bond to NMe₂", "sort": "dissociative adsorption", "process": "Steps of this sort occur in chemical vapour and atomic layer deposition. These molecules and this surface are one of many combinations that were calculated for comparison, and need not be a working process.", "equation": "Sn(NMe₂)₄ → Sn(NMe₂)₃* + NMe₂*", "notation": "A star marks what is bound to the surface. NMe₂ is dimethylamido.", "surface": "bare anatase TiO₂(101)", "molecules": ["Sn(NMe₂)₄, tetrakis(dimethylamido)tin (TDMASn)"], "series": [{"series": "on several surfaces: Sn(NMe₂)₄ dissociates at its bond to NMe₂", "what_changes": "the surface", "here": "bare anatase TiO₂(101)"}, {"series": "on bare anatase TiO₂(101): M(NMe₂)₄ dissociates at its bond to NMe₂", "what_changes": "the central atom M", "here": "Sn"}], "method": {"slab": "The slab was cut from the bulk crystal, with 4 corrugated layers, of which the lowest is held. Its back is bare and relaxed. The cell has r²SCAN+rVV10's own lattice constants. For this record DFT relaxed all but the 36 held atoms of the slab's 144 (Ti₄₈O₉₆), in a periodic cell of 11.33 by 10.25 Å at 90° (1.16 nm²) that is 32.5 Å high. Any DFT that went into making the slab beforehand, as for its lattice constants, was done in our DFT code, another plane-wave PAW code.", "dft": "Plane-wave PAW DFT in VASP 6.6.1, with a cutoff of 500 eV, the Γ point alone, Gaussian smearing of 0.01 eV and a dipole correction. Each gas is one molecule in a box, at the same cutoff. The PAW datasets are VASP's C_GW_new, H_GW, N_GW_new, O_GW_new, Sn_d and Ti_sv_GW, whose projectors are applied in real space on slabs. Structures were converged on r²SCAN+rVV10's own forces, to 0.03 eV/Å unless a doubt says otherwise, by our optimiser, in which a learned potential only chooses the next point. Each energy is then a single point from a fresh start, with its total moment held at a whole number. Where a closed shell on a slab had orbitals that polarise easily, or a narrow gap, a start with opposed moments was tried too, and a triplet if that won, if the gap was narrow or, in r²SCAN+rVV10, if one atom had filled and empty levels close together. A molecule with a small gap was tried at other total moments. Other methods began from r²SCAN+rVV10's moments, and on a slab kept an open shell's total. The lowest state is given, and that search can miss a lower one. The values in HSE06-D3(BJ), rev-vdW-DF2 and RPBE are such single points on r²SCAN+rVV10's structures, and not those methods' own minima or saddles. RPBE has no dispersion term, so can put a state that dispersion binds, as it does a large adsorbed molecule, far too high. Short launches in RPBE start each run, seed its spins, and print the charges of r²SCAN+rVV10's orbitals, which they then hold still. Their energies and forces, of which VASP can warn, aren't used.", "search": "Paths were searched with the potential PET-MAD (PET-MAD-S 1.6, learned from r²SCAN without spin), with D3(BJ) added. From 10 choices of reacting atoms it relaxed 224 poses with the bonds half made, tried to climb from 32 of them to saddles, and drove the bonds from 20 other starts, and found 21 paths, repeats included. The choices were of these sorts: with the molecule's Sn brought to an O atom bonded to two Ti, and its N to a Ti atom bonded to five O, across the bond between those; with the molecule's Sn brought to an O atom bonded to two Ti, and its N to a Ti atom bonded to five O; with the molecule's Sn brought to an O atom bonded to three Ti, and its N to a Ti atom bonded to five O, across the bond between those; with the molecule's Sn brought to an O atom bonded to three Ti, and its N to a Ti atom bonded to five O. A second learned potential made 183 further searches for saddles and relaxed 200 poses of the adsorbed gas. The path that is given began as the second potential's proposal. 3 of the lowest paths were then tried in DFT. The record gives one that runs downhill from the gas if there is one, and otherwise the lowest, preferring those without side reactions. Each saddle has a negative curvature in DFT, and was followed down on both sides. A lower path, or another reaction altogether, may exist. Any barrier between the gas and the path's start wasn't searched for in DFT.", "zero_point_terms": "They are harmonic, from the vibrations of 20 atoms at and around the reacting bonds, with all the others held. Each is for r²SCAN+rVV10's own states, and needn't suit a method whose value is between others. None is given for a value whose free molecule isn't wholly among those atoms. DFT's are from central differences of 0.03 Å, which soften the turning of an X–H, so that a free H₂'s or HF's reads up to about 200i cm⁻¹. "}, "known_errors": ["This sort of step missed our check against measurements. Against 2 measured activation energies of water's and methanol's sticking on Si(001), with zero-point terms added, r²SCAN+rVV10 was off by 0.45 eV on average (123% of their mean size), and too low in each. On the same structures the error was 0.27 eV (74%) in HSE06-D3(BJ), 0.33 eV (92%) in rev-vdW-DF2, 0.15 eV (40%) in RPBE. An apparent activation energy of sticking is only a rough measure of the saddle's energy from the gas. No precursor was checked. These checks, and any counts of repeated searches, are from calculations in our DFT code, another code. On our DFT code's structures for 81 cases, VASP's barriers and energies differed from that code's by a mean 0.016 eV in r²SCAN+rVV10 (1.4% of their mean size), by 0.009 eV or less in HSE06-D3(BJ) and RPBE (under 1%), and by 0.031 eV in rev-vdW-DF2 (3%). In the 38 quickest of 64 cases that were repeated whole, r²SCAN+rVV10's values differed by a median 0.013 eV (1%). But three of those searches ended with another path or site, and had values up to fourfold, or 1.5 eV, apart.", "In 97 random steps of this kind, searched with one potential, a second search with twice the tries found a path more than 0.1 eV lower, or one with no barrier, in 16, where barriers averaged 0.9 eV. Three slower ones hadn't ended, and neither search can find a mechanism that wasn't among its routes.", "In our DFT code, a finer k-mesh moved barriers and reaction energies by under 0.01 eV on average (under 1%), and by 0.17 eV at most.", "Energies are electronic ones, extrapolated to no smearing, with no zero-point, thermal or entropy terms and no spin–orbit coupling. They hold for this slab and coverage, and the slab's size wasn't varied for this case."], "doubts": ["Some of these results are doubtful; see the notes after them."], "reacting_bonds": {"site_and_mechanism": "with the molecule's Sn brought to an O atom bonded to two Ti, and its N to a Ti atom bonded to five O, across the bond between those", "bonds_to_form": ["Sn145–O139", "N156–Ti133"], "bonds_to_break": ["Sn145–N156"], "bonds_free_to_break_or_stay": ["O139–Ti133"]}, "outcome": "One saddle was found on the path.", "values": [{"quantity": "barrier", "definition": "The energy of the saddle less that of the adsorbed complex. The path itself starts 0.09 eV above the latter, and no barrier between those two was calculated. In HSE06-D3(BJ) and RPBE, another of the path's saddles or minima gives a larger value, which is the one given.", "eV": {"r²SCAN+rVV10": 0.14, "HSE06-D3(BJ)": 0.06, "rev-vdW-DF2": 0.07, "RPBE": 0.09}, "agreement": "The slab's 3 methods with dispersion span 0.08 eV, or 57% of r²SCAN+rVV10's value.", "zero_point_term_to_add_eV": {"r²SCAN+rVV10": -0.01}}, {"quantity": "saddle's energy from the gas", "definition": "The energy of the saddle less that of the reactants apart. It's negative where the saddle lies below the gas's level.", "eV": {"r²SCAN+rVV10": -2.44, "HSE06-D3(BJ)": -2.5, "rev-vdW-DF2": -1.99, "RPBE": 0.87}, "agreement": "The slab's 3 methods with dispersion agree on the sign, and span 0.51 eV, or 21% of r²SCAN+rVV10's value. RPBE, without dispersion, has the opposite sign to r²SCAN+rVV10."}, {"quantity": "reverse barrier", "definition": "The energy of the saddle less that of the path's end.", "eV": {"r²SCAN+rVV10": 0.05, "HSE06-D3(BJ)": 0.09, "rev-vdW-DF2": 0.04, "RPBE": 0.02}, "agreement": "The slab's 3 methods with dispersion span 0.05 eV.", "zero_point_term_to_add_eV": {"r²SCAN+rVV10": 0.0}}, {"quantity": "largest rise", "definition": "Each method's own largest rise from one state to a later one, between the reactants and the products, among the states that it calculated. In r²SCAN+rVV10 it's from the adsorbed complex to the saddle.", "eV": {"r²SCAN+rVV10": 0.14, "HSE06-D3(BJ)": 0.06, "rev-vdW-DF2": 0.07, "RPBE": 1.32}, "agreement": "The slab's 3 methods with dispersion span 0.08 eV, or 57% of r²SCAN+rVV10's value.", "zero_point_term_to_add_eV": {"r²SCAN+rVV10": -0.01}}, {"quantity": "adsorption energy", "definition": "The energy of the adsorbed complex less that of the reactants apart. It's negative where the gas binds, before it reacts. Only places near the reacting sites were searched.", "eV": {"r²SCAN+rVV10": -2.58, "HSE06-D3(BJ)": -2.53, "rev-vdW-DF2": -2.06, "RPBE": 1.32}, "agreement": "The slab's 3 methods with dispersion agree on the sign, and span 0.52 eV, or 20% of r²SCAN+rVV10's value. RPBE, without dispersion, has the opposite sign to r²SCAN+rVV10."}, {"quantity": "reaction energy", "definition": "The energy of the path's end less that of the reactants apart. It's negative where the step releases energy. The product is the minimum in which this path ends, and may not be the lowest.", "eV": {"r²SCAN+rVV10": -2.48, "HSE06-D3(BJ)": -2.59, "rev-vdW-DF2": -2.03, "RPBE": 0.85}, "agreement": "The slab's 3 methods with dispersion agree on the sign, and span 0.56 eV, or 23% of r²SCAN+rVV10's value. RPBE, without dispersion, has the opposite sign to r²SCAN+rVV10."}, {"quantity": "reaction energy to the lowest product found", "definition": "The same equation's energy, to the lowest product of a separate search over sites and conformers, which a learned potential proposed and DFT relaxed. No path to that product was calculated. This case's series take this value. Its route or site, before it relaxed: with the molecule's Sn brought to an O atom bonded to two Ti, and its N to a Ti atom bonded to five O. In it Ti135 is bonded to O141, N156, O131, O129, O122 and O111; O139 is bonded to Ti133, Sn145 and Ti115; Sn145 is bonded to O139, N174, O142, N147 and N165; N156 is bonded to C157, C155 and Ti135.", "eV": {"r²SCAN+rVV10": -2.91, "HSE06-D3(BJ)": -2.94, "rev-vdW-DF2": -2.45, "RPBE": 0.49}, "agreement": "The slab's 3 methods with dispersion agree on the sign, and span 0.49 eV, or 17% of r²SCAN+rVV10's value. RPBE, without dispersion, has the opposite sign to r²SCAN+rVV10."}], "notes": ["No rate is given, since the barrier or the vibrations that were calculated don't support one.", "HSE06-D3(BJ)'s exact exchange is on VASP's coarser grid (PRECFOCK = Fast). "], "states": {"about": "All of these are r²SCAN+rVV10's, unless a key names another method. An atom's number is its place in the cell, and a bonded neighbour is any atom within about 1.3 times the sum of the covalent radii, which at a saddle can be a mere contact. Energies count from the surface before the step, with any arriving gas far away. An imaginary wavenumber is from DFT's curvature along a direction that the optimiser's model gave, so its size is roughly a lower limit. A slab's gap and edges are those of the whole thin slab at its k-points, surface states and underside included, so they aren't the material's own. Where a molecule has no bound empty level, its LUMO is a state of its box. The dipole is the whole cell's, and is positive where its positive end is on top. Bader's charges are from VASP's smooth valence density, in basins that critic2 found, and in tests lay up to 0.23 e from those of our DFT code (about 6% of Si's, and 10% of H's). ", "in_order": [{"state": "the surface before the step", "is": "a minimum", "lengths_Å": {"O139–Ti133": 1.82}, "bonded_neighbours_Å": {"Ti133": "O109 1.77, O139 1.82, O127 1.97, O128 1.97, O123 2.03", "O139": "Ti133 1.82, Ti115 1.83"}, "bader_charges_e": {"Ti133": 2.27, "O139": -1.03}, "gap_eV": {"r²SCAN+rVV10": 2.89, "HSE06-D3(BJ)": 4.04}, "band_edges_from_the_vacuum_eV": {"r²SCAN+rVV10": {"highest_filled": -7.86, "lowest_empty": -4.97}, "HSE06-D3(BJ)": {"highest_filled": -8.58, "lowest_empty": -4.55}}, "dipole_e_Å": 0.0}, {"state": "the arriving gas", "is": "a molecule of SnC₈H₂₄N₄", "lengths_Å": {"Sn145–N156": 2.04}, "bonded_neighbours_Å": {"Sn145": "N147 2.04, N174 2.04, N156 2.04, N165 2.04", "N156": "C157 1.45, C155 1.45, Sn145 2.04"}, "bader_charges_e": {"Sn145": 2.08, "N156": -1.27}, "homo_lumo_gap_eV": {"r²SCAN+rVV10": 3.87, "HSE06-D3(BJ)": 4.81}}, {"state": "the adsorbed complex", "is": "a minimum off the path, the lowest that was found with the gas whole, which may lie at another site", "energy_eV": -2.58, "lengths_Å": {"Sn145–N156": 2.42, "N165–Ti134": 2.13, "N156–Ti133": 2.13}, "bonded_neighbours_Å": {"Ti133": "O109 1.90, O128 1.93, O127 1.97, O123 1.99, O139 2.03, N156 2.13", "Ti134": "O110 1.90, O128 1.93, O130 1.97, O125 1.99, O140 2.02, N165 2.13", "Sn145": "N147 2.09, N174 2.32, N156 2.42, N165 2.42, O139 2.12, O140 2.13", "N156": "C157 1.47, C155 1.47, Ti133 2.13, Sn145 2.42", "N165": "C166 1.47, C164 1.47, Ti134 2.13, Sn145 2.42"}, "bader_charges_e": {"Ti133": 2.3, "Ti134": 2.3, "Sn145": 2.21, "N156": -1.2, "N165": -1.2, "sum over the atoms from the gas": 0.35}, "gap_eV": {"r²SCAN+rVV10": 1.07, "HSE06-D3(BJ)": 2.06}, "dipole_e_Å": 0.75, "other_bonds_since_the_reactants": "Ti134–N165, Ti135–N174 and O140–Sn145 formed"}, {"state": "the path's start", "is": "a minimum", "energy_eV": -2.49, "lengths_Å": {"Sn145–O139": 2.04, "N156–Ti133": 2.16, "Sn145–N156": 2.38, "O139–Ti133": 2.02}, "bonded_neighbours_Å": {"Ti133": "O109 1.92, O127 1.93, O123 1.97, O128 1.99, O139 2.02, N156 2.16", "O139": "Ti115 1.88, Ti133 2.02, Sn145 2.04", "Sn145": "N147 2.03, N174 2.05, N165 2.32, N156 2.38, O139 2.04", "N156": "C155 1.47, C157 1.47, Ti133 2.16, Sn145 2.38"}, "bader_charges_e": {"Ti133": 2.32, "O139": -1.2, "Sn145": 2.17, "N156": -1.22, "sum over the atoms from the gas": 0.24}, "gap_eV": {"r²SCAN+rVV10": 0.83, "HSE06-D3(BJ)": 1.86}, "dipole_e_Å": 0.62, "other_bonds_since_the_reactants": "Ti138–N165 formed"}, {"state": "the saddle", "is": "a saddle", "energy_eV": -2.44, "lengths_Å": {"Sn145–O139": 2.01, "N156–Ti133": 2.02, "Sn145–N156": 2.81, "O139–Ti133": 2.03}, "angles_deg": {"N156–Sn145–O139": 62, "Ti133–O139–Sn145": 119, "Sn145–N156–Ti133": 90, "O139–Ti133–N156": 79}, "bonded_neighbours_Å": {"Ti133": "O127 1.92, O123 1.96, O109 2.01, O128 2.01, O139 2.03, N156 2.02", "O139": "Ti115 1.92, Ti133 2.03, Sn145 2.01", "Sn145": "O139 2.01, N147 2.02, N174 2.04, N165 2.22", "N156": "C157 1.46, C155 1.46, Ti133 2.02"}, "bader_charges_e": {"Ti133": 2.31, "O139": -1.21, "Sn145": 2.15, "N156": -1.22, "sum over the atoms from the gas": 0.3}, "gap_eV": {"r²SCAN+rVV10": 1.01, "HSE06-D3(BJ)": 2.04}, "dipole_e_Å": 0.71, "other_bonds_since_the_reactants": "Ti138–N165 formed"}, {"state": "the path's end", "is": "a minimum", "energy_eV": -2.48, "lengths_Å": {"Sn145–O139": 2.0, "N156–Ti133": 1.93, "Sn145–N156": 3.32, "O139–Ti133": 2.02}, "bonded_neighbours_Å": {"Ti133": "N156 1.93, O127 1.93, O123 1.98, O139 2.02, O128 2.03, O109 2.10", "O139": "Ti115 1.96, Ti133 2.02, Sn145 2.00", "Sn145": "O139 2.00, N147 2.02, N174 2.03, N165 2.15", "N156": "C157 1.45, C155 1.45, Ti133 1.93"}, "bader_charges_e": {"Ti133": 2.28, "O139": -1.23, "Sn145": 2.16, "N156": -1.21, "sum over the atoms from the gas": 0.38}, "gap_eV": {"r²SCAN+rVV10": 1.21, "HSE06-D3(BJ)": 2.17}, "dipole_e_Å": 0.82, "other_bonds_since_the_reactants": "Ti138–N165 formed"}]}, "structures": {"about": "Positions in Å of the reacting groups and the atoms that hold them, with the vacuum along +z. The slab is periodic in its plane, so two bonded atoms may be printed a cell apart. The minima and saddles are r²SCAN+rVV10's.", "the path's start": "O109 1.91 2.08 16.52; Ti115 1.89 3.94 17.22; O123 1.87 -0.85 17.49; O127 -0.04 0.59 18.15; O128 3.79 0.60 18.08; Ti133 1.84 1.02 18.12; Ti138 0.00 6.11 18.20; O139 1.74 2.92 18.79; Sn145 1.03 3.11 20.70; C146 2.69 4.27 23.03; N147 2.67 3.80 21.67; C148 3.82 4.25 20.92; H149 2.87 5.36 23.09; H150 3.49 3.78 23.61; H151 1.74 4.07 23.54; H152 3.80 3.86 19.90; H153 4.76 3.91 21.37; H154 3.88 5.36 20.88; C155 1.13 -0.23 20.78; N156 1.87 0.93 20.28; C157 3.23 0.86 20.84; H158 0.07 -0.14 20.57; H159 1.26 -0.33 21.87; H160 1.49 -1.16 20.32; H161 3.20 0.96 21.94; H162 3.69 -0.11 20.60; H163 3.86 1.66 20.45; C164 -1.31 5.20 20.86; N165 0.04 5.17 20.26; C166 0.84 6.11 21.07; H167 -1.72 6.22 20.78; H168 -1.98 4.51 20.34; H169 -1.27 4.92 21.92; H170 0.38 7.10 21.03; H171 1.86 6.20 20.70; H172 0.88 5.80 22.12; C173 -1.64 2.12 21.98; N174 -0.26 2.53 22.18; C175 0.34 1.80 23.28; H176 -2.08 2.60 21.11; H177 -2.24 2.40 22.86; H178 -1.74 1.03 21.85; H179 1.43 1.88 23.27; H180 0.08 0.74 23.27; H181 -0.01 2.22 24.24", "the saddle": "O109 1.92 2.08 16.54; Ti115 1.89 3.90 17.23; O123 1.86 -0.86 17.48; O127 -0.05 0.56 18.19; O128 3.80 0.59 18.05; Ti133 1.83 0.96 18.21; Ti138 0.00 6.12 18.15; O139 1.69 2.89 18.84; Sn145 0.89 3.25 20.64; C146 2.51 4.16 23.08; N147 2.53 3.79 21.68; C148 3.72 4.25 21.00; H149 2.69 5.24 23.22; H150 3.29 3.63 23.64; H151 1.54 3.93 23.53; H152 3.73 3.93 19.96; H153 4.63 3.84 21.47; H154 3.82 5.36 21.04; C155 1.43 -0.52 20.70; N156 2.01 0.72 20.20; C157 3.34 0.89 20.79; H158 0.36 -0.56 20.50; H159 1.59 -0.60 21.79; H160 1.90 -1.40 20.24; H161 3.28 1.02 21.88; H162 3.96 -0.01 20.60; H163 3.85 1.76 20.37; C164 -1.41 5.26 20.84; N165 -0.05 5.24 20.27; C166 0.75 6.18 21.10; H167 -1.83 6.27 20.74; H168 -2.06 4.57 20.31; H169 -1.40 4.99 21.90; H170 0.28 7.17 21.05; H171 1.77 6.27 20.74; H172 0.76 5.87 22.15; C173 -1.73 2.01 21.76; N174 -0.37 2.44 22.03; C175 0.26 1.57 23.01; H176 -2.22 2.64 21.03; H177 -2.30 2.05 22.70; H178 -1.78 0.97 21.40; H179 1.34 1.70 23.03; H180 0.05 0.51 22.81; H181 -0.13 1.81 24.01", "the path's end": "O109 1.91 2.09 16.56; Ti115 1.88 3.88 17.24; O123 1.86 -0.86 17.47; O127 -0.06 0.55 18.23; O128 3.82 0.61 18.00; Ti133 1.84 0.94 18.31; Ti138 -0.01 6.16 18.11; O139 1.68 2.86 18.90; Sn145 0.87 3.50 20.61; C146 2.54 4.45 22.98; N147 2.56 3.96 21.62; C148 3.74 4.38 20.90; H149 2.67 5.54 23.04; H150 3.35 3.99 23.56; H151 1.59 4.21 23.48; H152 3.76 3.95 19.90; H153 4.65 4.03 21.41; H154 3.82 5.48 20.83; C155 1.62 -0.74 20.69; N156 2.18 0.48 20.15; C157 3.44 0.81 20.78; H158 0.55 -0.81 20.47; H159 1.75 -0.77 21.78; H160 2.11 -1.63 20.27; H161 3.32 0.93 21.87; H162 4.18 0.01 20.62; H163 3.85 1.74 20.39; C164 -1.54 5.30 20.80; N165 -0.15 5.36 20.28; C166 0.57 6.33 21.14; H167 -2.01 6.29 20.68; H168 -2.12 4.56 20.26; H169 -1.54 5.04 21.87; H170 0.07 7.30 21.05; H171 1.60 6.44 20.81; H172 0.55 6.02 22.19; C173 -1.56 1.92 21.71; N174 -0.24 2.48 21.97; C175 0.49 1.66 22.92; H176 -2.14 2.55 21.05; H177 -2.09 1.82 22.67; H178 -1.50 0.91 21.27; H179 1.55 1.94 22.96; H180 0.43 0.60 22.67; H181 0.06 1.80 23.92"}, "notes_on_the_results": {"doubts": ["In the saddle the molecule comes within 2.5 Å of its periodic image, so the values are those of a crowded layer."]}, "run_times": ["search for the step's paths with the learned potential PET-MAD and D3(BJ) (181 atoms): 9,625 s on 16 vCPUs (AMD EPYC).", "first guesses at the step's saddles with the learned potential PET-MAD and D3(BJ) (181 atoms): 832 s on 16 vCPUs (AMD EPYC).", "searches for saddles and their ends with a learned potential, and not DFT, 3 runs (181 atoms): 20 to 685 s each on one shared H100.", "turning groups about their bonds, with no energies: 3 s on 4 vCPUs (Intel Xeon).", "relaxations with a learned potential, and not DFT, 2 runs (181 atoms): 48 to 63 s each on one shared H100.", "checks of the proposed structures with the learned potential PET-MAD and D3(BJ), 2 runs (181 atoms): 27 to 725 s each on 8 vCPUs (AMD EPYC, Intel Xeon).", "r²SCAN+rVV10 relaxation in VASP, with the learned potential PET-MAD choosing the steps, 8 runs (144 to 181 atoms): 972 to 8,026 s each on 32 vCPUs (AMD EPYC, Intel Xeon).", "r²SCAN+rVV10 single point in VASP, after a rough start in RPBE, 11 runs (144 to 181 atoms): 500 to 1,444 s each on 32 vCPUs (AMD EPYC, Intel Xeon).", "r²SCAN+rVV10 relaxation of a molecule in VASP, with the learned potential PET-MAD choosing the steps, 3 runs (37 atoms): 1,266 to 3,261 s each on 8 vCPUs (AMD EPYC).", "r²SCAN+rVV10 single point of a molecule in VASP, after a rough start in RPBE (37 atoms): 3,541 s on 8 vCPUs (AMD EPYC).", "r²SCAN+rVV10 search for saddles and their ends in VASP, with the learned potential PET-MAD choosing the steps (181 atoms): 25,581 s on 32 vCPUs (Intel Xeon).", "search for the lowest product with the learned potential PET-MAD and D3(BJ) (181 atoms): 1,161 s on 16 vCPUs (AMD EPYC).", "rev-vdW-DF2 single point in VASP, after a rough start in RPBE, 6 runs (144 to 181 atoms): 387 to 991 s each on 16 vCPUs (AMD EPYC).", "RPBE single point in VASP, after a rough start in RPBE, 6 runs (144 to 181 atoms): 392 to 1,098 s each on 16 vCPUs (AMD EPYC, Intel Xeon).", "HSE06-D3(BJ) single point in VASP, after a rough start in RPBE, 6 runs (144 to 181 atoms): 3,049 to 20,171 s each on 32 vCPUs (AMD EPYC, Intel Xeon).", "rev-vdW-DF2 single point of a molecule in VASP, after a rough start in RPBE (37 atoms): 3,101 s on 8 vCPUs (AMD EPYC).", "RPBE single point of a molecule in VASP, after a rough start in RPBE (37 atoms): 1,656 s on 8 vCPUs (AMD EPYC).", "HSE06-D3(BJ) single point of a molecule in VASP, after a rough start in RPBE (37 atoms): 210 s on 8 vCPUs (AMD EPYC).", "r²SCAN+rVV10 force constants by finite differences in VASP, 5 runs (144 to 181 atoms): 9,823 to 28,977 s each on 32 vCPUs (AMD EPYC, Intel Xeon).", "r²SCAN+rVV10 force constants by finite differences in VASP (37 atoms): 10,683 s on 8 vCPUs (AMD EPYC)."]}